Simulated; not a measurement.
{"formula": "Pt2AgAu", "space_group": "P4mm", "property": "plasma frequency and Fermi velocity", "method": {"name": "r²SCAN", "program": "The DFT code and BoltzTraP2 26.3.1", "known_error": "In our tests on 28 metals, its plasma frequencies missed the measured ones by 13% in the median and were mostly too high, most of all in the magnets Fe and FeSn, at 1.7 and 2.6 times the measured."}, "notes": ["BoltzTraP2 interpolated the bands from 702 irreducible k-points. The sums over the Fermi surface are at 300 K, without spin–orbit coupling. The plasma frequency is Drude's, unscreened. All electrons are taken to have one mean free path λ, which isn't calculated. Correlations that make electrons heavier are left out."], "caution": "The crystal's structure or ground state is in some doubt; see the notes after the results.", "structure": {"cell": {"a": 2.8, "c": 8.288}, "sites": [["Pt", "1a", 0, 0, 0], ["Pt", "1b", 0.5, 0.5, 0.2365], ["Ag", "1a", 0, 0, 0.4872], ["Au", "1b", 0.5, 0.5, 0.7475]], "relaxed_in": "r²SCAN", "starting_structure": "a calculated one from the Alexandria database"}, "values": {"plasma_frequency_eV": 5.92, "rms_fermi_velocity_1e5_m_per_s": 5.19, "resistivity_times_mean_free_path_1e-16_ohm_m2": 8.76, "lowest_plasma_frequency_eV": 4.32, "highest_plasma_frequency_eV": 6.57, "resistivity_times_mean_free_path_along_best_axis_1e-16_ohm_m2": 7.19, "resistivity_times_mean_free_path_along_worst_axis_1e-16_ohm_m2": 15.6}, "ground_state": {"method": "r²SCAN", "program": "dft", "energy_above_hull_meV_per_atom": 41, "magnetic_order": "none"}, "notes_on_the_results": {"notes": ["The plasma frequency is 6.57 eV in the ab plane and 4.32 along c, with a root mean square of 5.92. On their own k-mesh, these sums have 0.81 states per eV and atom at the Fermi level.", "The resistivity times λ is 7.19 × 10⁻¹⁶ Ω m² in the ab plane and 15.6 along c, with a harmonic mean of 8.76.", "The remaining notes are on the crystal's structure and ground state.", "Another structure of this formula, one from our own calculations in space group P2/m, lies 41 meV per atom below the crystal.", "Spin–orbit coupling takes the ground state's density of states at the Fermi level from 0.78 to 0.61 per eV per atom. So large a change may come from a sharp peak, and is then unreliable."]}, "run_times": {"this_property": ["r²SCAN single point with band energies, 5 runs (4 atoms, 726 k-points): from 10 s (bands at 126 k-points) to 18 s (bands at 320 k-points) on 4 vCPUs, summing to 73 s.", "BoltzTraP2, band interpolation and Boltzmann transport, 3 runs (4 atoms, 6 bands): from 9 s (300 irreducible k-points) to 10 s (702 irreducible k-points) on 4 vCPUs (AMD EPYC), summing to 29 s.", "Together these used 6.8 vCPU-minutes."]}}